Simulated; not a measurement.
{"formula": "AgBiMo4O14", "space_group": "I4", "property": "infrared spectrum", "method": {"name": "r²SCAN, from the harmonic vibrations at Γ and the Born charges", "program": "dft", "known_error": "In our tests of r²SCAN on 200 measured infrared and Raman lines of 41 crystals, half of the frequencies were within 1.6% and nine in ten within 7%, soft ones worst, but no intensity was compared with a measurement."}, "notes": ["By symmetry, the optical modes are 13B, seen in Raman spectra alone; and 14A + 15E, seen in both Raman and infrared spectra.", "Only a few kinds of bond are examined in naming a mode's motion, so it may also stretch others.", "The lines are at their harmonic, transverse frequencies, and a negative one is imaginary. Stability away from Γ wasn't calculated. Intensities are areas, averaged over directions and for a mole of the formula as it's written. A relative one has the largest as 100, and is null where symmetry forbids the line. Brackets give the direction of the field that is absorbed. Only the main shares of the kinetic energy are given.", "r²SCAN can greatly overstate the polar distortion of a salt of Pb or Bi, and the frequencies and the static permittivity may then be well off.", "The values leave out spin–orbit coupling.", "The remaining notes are on the crystal's structure and ground state.", "r²SCAN puts Cu's and Ag's filled d levels too high, so such a compound's gap is typically 0.8 to 1.5 eV too narrow, and can close.", "With spin–orbit coupling a gap in r²SCAN is usually too narrow, so it needn't be nearer the real one than the gap without."], "caution": "Some of these results are doubtful; see the notes after them.", "values": {"infrared_active_lines": 29, "strongest_line_cm-1": 787, "its_intensity_km_per_mol": 6788, "total_intensity_km_per_mol": 19367, "highest_polar_longitudinal_frequency_cm-1": 988, "lines": [{"frequency_cm-1": -21, "symmetry": "B", "relative_intensity": null, "raman_active": true, "kinetic_energy": "O 67%, Mo 33%"}, {"frequency_cm-1": 35, "symmetry": "E (⊥ c)", "relative_intensity": 0, "raman_active": true, "kinetic_energy": "O 57%, Mo 25%", "motion": "turns Mo₂O₇ groups"}, {"frequency_cm-1": 50, "symmetry": "B", "relative_intensity": null, "raman_active": true, "kinetic_energy": "O 61%, Mo 39%"}, {"frequency_cm-1": 55, "symmetry": "A (∥ c)", "relative_intensity": 0, "raman_active": true, "kinetic_energy": "O 65%, Ag 19%", "motion": "bends Mo₂O₇ groups"}, {"frequency_cm-1": 62, "symmetry": "E (⊥ c)", "relative_intensity": 1, "raman_active": true, "kinetic_energy": "Ag 36%, Bi 23%, O 22%"}, {"frequency_cm-1": 64, "symmetry": "A (∥ c)", "relative_intensity": 1, "raman_active": true, "kinetic_energy": "Ag 61%, O 21%, Mo 16%"}, {"frequency_cm-1": 77, "symmetry": "A (∥ c)", "relative_intensity": 0, "raman_active": true, "kinetic_energy": "O 46%, Mo 33%, Bi 21%"}, {"frequency_cm-1": 82, "symmetry": "E (⊥ c)", "relative_intensity": 8, "raman_active": true, "kinetic_energy": "Bi 40%, Mo 32%, O 25%"}, {"frequency_cm-1": 87, "symmetry": "B", "relative_intensity": null, "raman_active": true, "kinetic_energy": "O 59%, Mo 41%"}, {"frequency_cm-1": 95, "symmetry": "E (⊥ c)", "relative_intensity": 6, "raman_active": true, "kinetic_energy": "Ag 34%, Mo 31%, O 30%"}, {"frequency_cm-1": 104, "symmetry": "A (∥ c)", "relative_intensity": 4, "raman_active": true, "kinetic_energy": "Bi 41%, O 36%, Mo 15%"}, {"frequency_cm-1": 125, "symmetry": "E (⊥ c)", "relative_intensity": 1, "raman_active": true, "kinetic_energy": "O 79%, Mo 19%"}, {"frequency_cm-1": 129, "symmetry": "E (⊥ c)", "relative_intensity": 5, "raman_active": true, "kinetic_energy": "O 80%, Mo 18%", "motion": "turns Mo₂O₇ groups"}, {"frequency_cm-1": 153, "symmetry": "A (∥ c)", "relative_intensity": 0, "raman_active": true, "kinetic_energy": "O 97%", "motion": "bends Mo₂O₇ groups"}, {"frequency_cm-1": 164, "symmetry": "B", "relative_intensity": null, "raman_active": true, "kinetic_energy": "O 72%, Mo 28%", "motion": "bends Mo₂O₇ groups"}, {"frequency_cm-1": 173, "symmetry": "A (∥ c)", "relative_intensity": 0, "raman_active": true, "kinetic_energy": "O 70%, Mo 30%", "motion": "bends Mo₂O₇ groups"}, {"frequency_cm-1": 189, "symmetry": "A (∥ c)", "relative_intensity": 0, "raman_active": true, "kinetic_energy": "O 79%, Mo 20%", "motion": "bends Mo₂O₇ groups"}, {"frequency_cm-1": 202, "symmetry": "E (⊥ c)", "relative_intensity": 0, "raman_active": true, "kinetic_energy": "O 80%, Mo 19%", "motion": "bends Mo₂O₇ groups"}, {"frequency_cm-1": 227, "symmetry": "B", "relative_intensity": null, "raman_active": true, "kinetic_energy": "O 80%, Mo 20%", "motion": "bends Mo₂O₇ groups"}, {"frequency_cm-1": 250, "symmetry": "B", "relative_intensity": null, "raman_active": true, "kinetic_energy": "O 93%", "motion": "bends Mo₂O₇ groups"}, {"frequency_cm-1": 286, "symmetry": "E (⊥ c)", "relative_intensity": 1, "raman_active": true, "kinetic_energy": "O 93%", "motion": "bends Mo₂O₇ groups"}, {"frequency_cm-1": 291, "symmetry": "A (∥ c)", "relative_intensity": 0, "raman_active": true, "kinetic_energy": "O 96%", "motion": "bends Mo₂O₇ groups"}, {"frequency_cm-1": 305, "symmetry": "E (⊥ c)", "relative_intensity": 4, "raman_active": true, "kinetic_energy": "O 85%, Mo 15%", "motion": "bends Mo₂O₇ groups"}, {"frequency_cm-1": 308, "symmetry": "B", "relative_intensity": null, "raman_active": true, "kinetic_energy": "O 96%", "motion": "bends Mo₂O₇ groups"}, {"frequency_cm-1": 323, "symmetry": "B", "relative_intensity": null, "raman_active": true, "kinetic_energy": "O 89%", "motion": "bends Mo₂O₇ groups"}, {"frequency_cm-1": 329, "symmetry": "E (⊥ c)", "relative_intensity": 0, "raman_active": true, "kinetic_energy": "O 92%", "motion": "bends Mo₂O₇ groups"}, {"frequency_cm-1": 330, "symmetry": "B", "relative_intensity": null, "raman_active": true, "kinetic_energy": "O 91%", "motion": "bends Mo₂O₇ groups"}, {"frequency_cm-1": 334, "symmetry": "E (⊥ c)", "relative_intensity": 0, "raman_active": true, "kinetic_energy": "O 92%", "motion": "bends Mo₂O₇ groups"}, {"frequency_cm-1": 347, "symmetry": "A (∥ c)", "relative_intensity": 0, "raman_active": true, "kinetic_energy": "O 91%", "motion": "bends Mo₂O₇ groups"}, {"frequency_cm-1": 351, "symmetry": "A (∥ c)", "relative_intensity": 3, "raman_active": true, "kinetic_energy": "O 87%", "motion": "bends Mo₂O₇ groups"}, {"frequency_cm-1": 400, "symmetry": "A (∥ c)", "relative_intensity": 0, "raman_active": true, "kinetic_energy": "Mo 64%, O 36%", "motion": "stretches Mo–O symmetrically"}, {"frequency_cm-1": 411, "symmetry": "B", "relative_intensity": null, "raman_active": true, "kinetic_energy": "Mo 57%, O 43%", "motion": "stretches Mo–O symmetrically"}, {"frequency_cm-1": 787, "symmetry": "E (⊥ c)", "relative_intensity": 100, "raman_active": true, "kinetic_energy": "O 85%, Mo 15%", "motion": "stretches Mo–O antisymmetrically"}, {"frequency_cm-1": 810, "symmetry": "B", "relative_intensity": null, "raman_active": true, "kinetic_energy": "O 77%, Mo 23%", "motion": "stretches Mo–O antisymmetrically"}, {"frequency_cm-1": 828, "symmetry": "A (∥ c)", "relative_intensity": 27, "raman_active": true, "kinetic_energy": "O 77%, Mo 23%", "motion": "stretches Mo–O antisymmetrically"}, {"frequency_cm-1": 831, "symmetry": "E (⊥ c)", "relative_intensity": 77, "raman_active": true, "kinetic_energy": "O 76%, Mo 23%", "motion": "stretches Mo–O antisymmetrically"}, {"frequency_cm-1": 874, "symmetry": "B", "relative_intensity": null, "raman_active": true, "kinetic_energy": "O 80%, Mo 20%", "motion": "stretches Mo–O antisymmetrically"}, {"frequency_cm-1": 903, "symmetry": "E (⊥ c)", "relative_intensity": 14, "raman_active": true, "kinetic_energy": "O 81%, Mo 19%", "motion": "stretches Mo–O antisymmetrically"}, {"frequency_cm-1": 929, "symmetry": "A (∥ c)", "relative_intensity": 27, "raman_active": true, "kinetic_energy": "O 82%, Mo 18%", "motion": "stretches Mo–O antisymmetrically"}, {"frequency_cm-1": 963, "symmetry": "B", "relative_intensity": null, "raman_active": true, "kinetic_energy": "O 93%", "motion": "stretches Mo–O symmetrically"}, {"frequency_cm-1": 971, "symmetry": "A (∥ c)", "relative_intensity": 0, "raman_active": true, "kinetic_energy": "O 95%", "motion": "stretches Mo–O symmetrically"}, {"frequency_cm-1": 977, "symmetry": "E (⊥ c)", "relative_intensity": 2, "raman_active": true, "kinetic_energy": "O 98%", "motion": "stretches Mo–O"}]}, "structure": {"cell": {"a": 8.939, "c": 8.26}, "sites": [["Ag", "2a", 0, 0, 0.0025], ["Bi", "2a", 0, 0, 0.4089], ["Mo", "8c", 0.1226, 0.3333, 0.7178], ["O", "4b", 0, 0.5, 0.1828], ["O", "8c", 0.0656, 0.2449, 0.8917], ["O", "8c", 0.1039, 0.2095, 0.5556], ["O", "8c", 0.1097, 0.8091, 0.2365]], "relaxed_in": "r²SCAN", "starting_structure": "a calculated one from the Open Quantum Materials Database"}, "ground_state": {"method": "r²SCAN", "program": "dft", "energy_above_hull_meV_per_atom": 45, "magnetic_order": "none"}, "notes_on_the_results": {"notes": ["The Born charges, as means over directions and each element's atoms, are 1.47 for Ag, 6.72 for Bi, 4.33 for Mo and −1.82 for O. A line's dipole needn't follow from the mean Born charges, since their principal values run from −5.85 to −0.42 for O.", "The lowest vibration at Γ, at 21i cm⁻¹, is too near zero to tell whether the crystal would distort."]}, "run_times": {"this_property": ["r²SCAN DFPT Γ-point phonons, permittivity and Born charges with their ground state (20 atoms, 45 k-points, further k-points of its own for the field's response): 43 s on 16 vCPUs (AMD EPYC)."]}}